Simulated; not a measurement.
{"formula": "VHSeS", "space_group": "R3m", "property": "band gap", "method": {"name": "HSE06, without phonons or spin–orbit coupling, but for the values that name the coupling", "program": "dft", "known_error": "We have no test on such crystals, and in our tests on other compounds of early transition metals HSE06 was usually wider than the measured gap, mostly an edge of absorption, by 0.4 to 1.0 eV."}, "notes": ["HSE06's band edges were sought on its k-mesh, at points where the ground state's bands lie at or near their edges, and where its own levels pointed to a narrower gap. So a place that symmetry doesn't fix is usually taken from those bands, and is only rough.", "Coordinates of k are in the reciprocal axes of the conventional cell."], "structure": {"cell": {"a": 3.188, "c": 19.303}, "sites": [["V", "3a", 0, 0, 0], ["H", "3a", 0, 0, 0.3365], ["Se", "3a", 0, 0, 0.7555], ["S", "3a", 0, 0, 0.5875]], "relaxed_in": "r²SCAN+rVV10", "starting_structure": "a calculated one from the Alexandria database"}, "values": {"band_gap_eV": 1.41, "gap_type": "indirect", "valence_top_at": "near k = (0.03, 0.02, 1.5)", "conduction_bottom_at": "near k = (0.2, 0.2, 0)", "least_direct_gap_eV": 2.41, "least_direct_gap_at": "near k = (0.18, 0.18, 0)", "band_gap_with_spin_orbit_eV": 1.38}, "ground_state": {"method": "r²SCAN+rVV10", "program": "dft", "energy_above_hull_meV_per_atom": 88, "band_gap_eV": 0.95, "magnetic_order": "none"}, "notes_on_the_results": {"notes": ["The gap with spin–orbit coupling is HSE06's, less the 0.03 eV that the coupling takes from the gap in r²SCAN on this structure."]}, "run_times": {"this_property": ["HSE06 single point with band energies (4 atoms, 432 k-points, bands at 7 k-points): 35 s on 16 vCPUs (AMD EPYC).", "HSE06 single point (4 atoms, 432 k-points): 15 s on 16 vCPUs (Intel Xeon).", "r²SCAN single point, 2 runs (4 atoms): 7 s (196 k-points) and 8 s (722 k-points) on 4 vCPUs (Intel Xeon).", "r²SCAN single point with band energies, 4 runs (4 atoms, 400 k-points): from 5 s (bands at 15 k-points) to 18 s (bands at 277 k-points) on 4 vCPUs (Intel Xeon), summing to 35 s.", "r²SCAN+SOC single point with band energies (4 atoms, 338 k-points, with a search for the band edges over many further k-points): 21 s on 4 vCPUs (Intel Xeon).", "Together these used 18 vCPU-minutes.", "Of these, the runs added for a study of the band edges with spin–orbit coupling (methods run: r²SCAN, r²SCAN+SOC) used 4.7 vCPU-minutes.", "A calculation may also rest on runs that weren't added for it."]}}